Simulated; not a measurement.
{"formula": "MnRu2Ir5", "space_group": "I4/mmm", "property": "Mössbauer parameters", "of": {"nucleus": "193Ir"}, "method": {"name": "r²SCAN", "program": "dft", "known_error": "These runs use the DFT code's usual PAW data, as the ground state did."}, "notes": ["The hyperfine field rests on the calculated magnetic order, leaves out its orbital and dipolar parts, which can be as large, and isn't given as a value. It has hardly been tested at this nucleus, and may be several times off.", "Spin–orbit coupling is left out, which can move the gradients at and beside Ir. In our tests it moved some heavy elements' by next to nothing, and Bi's in Bi₂Se₃ by over half.", "The gradients are those of the magnetic state, whose order, uneven filling of the orbitals or slight distortion can give a site a gradient or an asymmetry that the structure's symmetry forbids.", "The remaining notes are on the crystal's structure and ground state.", "r²SCAN can give a metal moments that are too large, or that the real one lacks, and can choose the wrong order."], "structure": {"cell": {"a": 3.808, "c": 15.34}, "sites": [["Mn", "2a", 0, 0, 0], ["Ru", "4e", 0, 0, 0.2491], ["Ir", "2b", 0, 0, 0.5], ["Ir", "8g", 0, 0.5, 0.127]], "relaxed_in": "r²SCAN", "starting_structure": "a calculated one from the Alexandria database"}, "values": {"sites": {"Ir1": {"isomer_shift_mm_per_s": 0.34, "quadrupole_splitting_mm_per_s": -0.92, "Vzz_1e21_V_per_m2": -5.94, "asymmetry": 0, "Vzz_axis": "along c", "contact_hyperfine_field_T": null}, "Ir2": {"isomer_shift_mm_per_s": 0.61, "quadrupole_splitting_mm_per_s": -0.48, "Vzz_1e21_V_per_m2": -3.07, "asymmetry": 0.38, "Vzz_axis": "at right angles to c", "contact_hyperfine_field_T": null}}, "mean_isomer_shift_mm_per_s": 0.56}, "ground_state": {"method": "r²SCAN", "program": "dft", "energy_above_hull_meV_per_atom": 14, "magnetic_order": "ferromagnetic"}, "notes_on_the_results": {"notes": ["The parameters are for atoms at rest. Velocities are for the γ ray of 73 keV. The splitting has the sign of eQVzz, for the ground level's tabulated quadrupole moment Q of +751 mb (Stone, IAEA, INDC(NDS)-0833, 2021). A site's number counts its element's sites in the structure's order.", "At Ir1 the calculation gives a contact hyperfine field of −63.7 T, counted as positive along the crystal's net spin moment.", "At Ir2 the calculation gives a contact hyperfine field of −29.6 T, counted as positive along the crystal's net spin moment.", "By Löwdin's projections in the DFT code, Ir1's d orbitals hold 7.94 electrons, and dxy + dx²−y² − (dxz + dyz)/2 − dz² is +0.08, with z along the axis of Vzz; Ir2's d orbitals hold 7.88 electrons, and dxy + dx²−y² − (dxz + dyz)/2 − dz² is +0.04, with z along the axis of Vzz. These counts move charge from anions to cations, so they compare only between sites with like neighbours, and to about 0.03 electron. A positive imbalance makes Vzz more positive, but uneven p orbitals, which aren't counted, often outweigh it.", "The isomer shift is against Ir metal, from the density at the nucleus by a straight line that is fitted to the measured shifts of 7 sites. So few sites make the known error itself unsure, and five of them are complex ions, which we calculated in salts of our own choice."]}, "run_times": {"this_property": ["r²SCAN single point with electric field gradients (8 atoms, 3,888 k-points, spin-polarised): 76 s on 16 vCPUs (Intel Xeon).", "r²SCAN single point with electric field gradients on a coarser k-mesh as a check (8 atoms, 1,728 k-points, spin-polarised): 2.0 min on 4 vCPUs (Intel Xeon).", "r²SCAN single point (8 atoms, 800 k-points, spin-polarised): 73 s on 4 vCPUs (AMD EPYC).", "Together these used 33 vCPU-minutes."]}}